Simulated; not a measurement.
{"formula": "MgZr3Zn4", "space_group": "I4/mmm", "property": "relaxed structure and formation energy", "method": {"name": "r²SCAN", "program": "dft", "known_error": "On alloys and other crystals with few anions or none in our tests, it missed measured formation enthalpies by 0.05 eV per atom and volumes by 1.5% on average. Its competing phases and elements may have used one too. Put on one zero, their energies agreed within 0.13 meV per atom in nine of ten, but about one magnetic run in fifty ended in another state."}, "notes": ["A learned potential took the relaxation's first steps, and DFT finished it. No distortion of lower symmetry was looked for, except any that an order of spins or orbitals brings, so the crystal may be unstable against one.", "The hull is built from a list of measured and predicted phases of these elements, in the same method. Most of those were relaxed by a learned potential and then loosely by DFT, which in a few left the potential's cell as it was.", "In our tests the cohesive energies of 22 transition metals missed by 0.4 eV per atom on average, and a compound carries its elements' errors in proportion.", "The states at the Fermi level are averaged over about 0.1 eV.", "A label such as Zr1 counts that element's sites, in the structure's order.", "The formation energy is relative to hcp Mg, ω-Zr (lower in r²SCAN than its usual form) and hcp Zn.", "Our list of phases has no other structure of this formula, so none was compared."], "structure": {"cell": {"a": 4.588, "c": 13.595}, "sites": [["Mg", "2a", 0, 0, 0], ["Zr", "2b", 0, 0, 0.5], ["Zr", "4e", 0, 0, 0.2454], ["Zn", "8g", 0, 0.5, 0.1205]], "relaxed_in": "r²SCAN", "before_relaxation": {"source": "a calculated one from the Alexandria database", "space_group": "I4/mmm", "cell": {"a": 4.601, "c": 13.788}, "sites": [["Mg", "2a", 0, 0, 0], ["Zr", "2b", 0, 0, 0.5], ["Zr", "4e", 0, 0, 0.2458], ["Zn", "8g", 0, 0.5, 0.1207]]}}, "values": {"formation_energy_eV_per_atom": -0.289, "energy_above_hull_meV_per_atom": 12, "cohesive_energy_eV_per_atom": 3.37, "band_gap_eV": 0.0, "states_at_fermi_level_per_eV_per_atom": 0.34, "unenhanced_sommerfeld_coefficient_mJ_per_K2_per_mol_of_atoms": 0.81, "density_g_per_cm3": 6.49, "volume_Å3_per_atom": 17.89, "magnetic_order": "none", "dimensions_of_bonding": 3, "is_polar": false, "nearest_neighbours_Å": {"Mg–Zn": 2.82, "Zr–Zn": 2.82}, "neighbours": {"Mg": "8 Zn at 2.82 Å and 6 Zr (4 at 3.24 and 2 at 3.34 Å)", "Zr1": "8 Zn at 2.82 Å, 4 Mg at 3.24 Å and 2 Zr at 3.46 Å", "Zr2": "8 Zn (4 at 2.85 and 4 at 2.93 Å), 5 Zr (4 at 3.25 and 1 at 3.46 Å) and 1 Mg at 3.34 Å", "Zn": "2 Mg at 2.82 Å, 6 Zr (2 at 2.82, 2 at 2.85 and 2 at 2.93 Å) and 5 Zn (4 at 3.24 and 1 at 3.28 Å)"}, "lowest_mixture_of_other_formulas": [{"formula": "ZrZn", "space_group": "Pm-3m", "share_of_atoms": 0.5, "formation_energy_eV_per_atom": -0.322, "structure_is_from": "the Materials Project"}, {"formula": "ZrZn2", "space_group": "Fd-3m", "share_of_atoms": 0.375, "formation_energy_eV_per_atom": -0.374, "structure_is_from": "the Materials Project"}, {"formula": "Mg", "share_of_atoms": 0.125}], "energy_above_that_mixture_meV_per_atom": 12}, "notes_on_the_results": {"notes": ["The relaxed crystal is itself among the listed phases, one from Alexandria.", "No lower state came from starting with parallel or opposed spins."]}, "run_times": {"relaxation_and_ground_state": ["The learned potential PET-MAD, first guess at the structure, which DFT may not use (8 atoms): 11 s on 4 vCPUs (AMD EPYC).", "r²SCAN single point, 11 runs: from 6 s (8 atoms, 243 k-points, light settings) to 23 s (16 atoms, 128 k-points, spin-polarised, light settings) on 4 vCPUs (AMD EPYC), summing to 2.3 min.", "r²SCAN single point, 2 runs (16 atoms, spin-polarised, light settings): 12 s (128 k-points) and 19 s (144 k-points) on 16 vCPUs (AMD EPYC).", "r²SCAN relaxation (8 atoms, 256 k-points, 5 steps): 17 s on 4 vCPUs (AMD EPYC).", "r²SCAN single point with band energies (8 atoms, 288 k-points, bands at 153 k-points): 20 s on 4 vCPUs (AMD EPYC).", "Together these used 21 vCPU-minutes."]}}